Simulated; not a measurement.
{"formula": "TlMgVCl6", "space_group": "C2/c", "property": "electric field gradients and quadrupole couplings", "method": {"name": "r²SCAN+U+rVV10 (U = 1 eV on V)", "program": "dft", "known_error": "In our tests on 74 crystals, none a known magnet or with a U, 83 quadrupole couplings lay typically 10% from the measured ones, but small ones can be far off, and in four salts with nearly degenerate d orbitals Fe's Mössbauer splittings were mostly 1.6 to 3 times too large."}, "notes": ["The gradients are for atoms at rest. Vzz is the tensor's principal value of largest size. A coupling is the size of eQVzz/h, for the isotope's tabulated quadrupole moment Q (Stone, IAEA, INDC(NDS)-0833, 2021). A site's number counts its element's sites in the structure's order.", "Spin–orbit coupling is left out, which can move the gradients at and beside Tl. In our tests it moved some heavy elements' by next to nothing, and Bi's in Bi₂Se₃ by over half.", "We haven't compared a gradient at Tl with measurement, so the known error doesn't cover it.", "The gradients are those of the magnetic state, whose order, uneven filling of the orbitals or slight distortion can give a site a gradient or an asymmetry that the structure's symmetry forbids. Where it makes a site's atoms differ, the largest is given. An NQR line leaves out the hyperfine field of that order, which would split it.", "The remaining notes are on the crystal's structure and ground state.", "In our tests on five chlorides and bromides, the gap in r²SCAN with a U was up to 1.5 eV too narrow.", "r²SCAN+U+rVV10 can choose the wrong magnetic order, or give one to a crystal that really has none.", "With a U, an order of the d orbitals can distort a crystal far more than it really does."], "caution": "Some of these results are doubtful; see the notes after them.", "structure": {"cell": {"a": 6.36, "b": 10.989, "c": 13.83, "beta": 90.59}, "sites": [["Tl", "4a", 0, 0, 0], ["Mg", "4e", 0, 0.3331, 0.25], ["V", "4e", 0, 0.668, 0.25], ["Cl", "8f", 0.1233, 0.4946, 0.8519], ["Cl", "8f", 0.1786, 0.1896, 0.8509], ["Cl", "8f", 0.1938, 0.182, 0.3501]], "relaxed_in": "r²SCAN+U+rVV10 (U = 1 eV on V)", "starting_structure": "a calculated one from the Alexandria database"}, "values": {"sites": {"Tl": {"Vzz_1e21_V_per_m2": -5.99, "asymmetry": 0.2}, "Mg": {"Vzz_1e21_V_per_m2": 0.199, "asymmetry": 0.58, "isotope": "25Mg", "quadrupole_coupling_size_MHz": 0.957, "highest_NQR_line_MHz": 0.271}, "V": {"Vzz_1e21_V_per_m2": 6.81, "asymmetry": 0.73, "isotope": "51V", "quadrupole_coupling_size_MHz": 8.56, "highest_NQR_line_MHz": 1.73}, "Cl1": {"Vzz_1e21_V_per_m2": 8.08, "asymmetry": 0.99, "isotope": "35Cl", "quadrupole_coupling_size_MHz": 16.0, "highest_NQR_line_MHz": 9.19}, "Cl2": {"Vzz_1e21_V_per_m2": 7.36, "asymmetry": 0.86, "Vzz_axis": "towards a neighbouring V", "isotope": "35Cl", "quadrupole_coupling_size_MHz": 14.5, "highest_NQR_line_MHz": 8.12}, "Cl3": {"Vzz_1e21_V_per_m2": 7.63, "asymmetry": 0.95, "Vzz_axis": "towards a neighbouring V", "isotope": "35Cl", "quadrupole_coupling_size_MHz": 15.1, "highest_NQR_line_MHz": 8.59}}}, "ground_state": {"method": "r²SCAN+U+rVV10", "program": "dft", "energy_above_hull_meV_per_atom": 27, "magnetic_order": "ferromagnetic", "kind_of_order_is_decided_in_this_method": false}, "notes_on_the_results": {"notes": ["By Löwdin's projections, Cl1's p orbital along the axis of Vzz holds 1.75 electrons, and the two across it 1.91 each on average; Cl2's p orbital along the axis of Vzz holds 1.75 electrons, and the two across it 1.90 each on average; Cl3's p orbital along the axis of Vzz holds 1.76 electrons, and the two across it 1.90 each on average. These counts move charge from anions to cations, so they compare only between sites with like neighbours, and to about 0.03 electron. In our tests an imbalance of under 0.2 electron followed the gradient poorly.", "Where the asymmetry is near 1, Vzz's sign and axis say little.", "The remaining notes are on the crystal's structure and ground state.", "The crystal's relaxation began in space group P-31c with 18 atoms in the primitive cell, and didn't keep that symmetry.", "The magnetic order is undecided, since the lowest states are too close to rank with confidence.", "The gap depends on the order: in r²SCAN+U+rVV10 and on the same k-points, another state, with opposed spins and no net moment, has a gap that is 0.16 eV wider.", "The electrons with a U may settle in several states, and this is the lowest that a search found in this cell."]}, "run_times": {"this_property": ["r²SCAN+U+rVV10 single point with electric field gradients (18 atoms, 96 k-points, spin-polarised): 48 s on 16 vCPUs (Intel Xeon).", "r²SCAN+U+rVV10 single point (18 atoms, 96 k-points, spin-polarised): 74 s on 16 vCPUs (Intel Xeon).", "Together these used 33 vCPU-minutes."]}}